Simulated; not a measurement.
{"formula": "CsLiTiO3", "space_group": "Cmcm", "property": "relaxed structure and formation energy", "method": {"name": "r²SCAN", "program": "dft", "known_error": "On oxides and halides in our tests, it missed measured formation enthalpies by 0.07 eV per atom and volumes by 1% on average. Its competing phases and elements may have used any of our builds. Put on one zero, their energies agreed within 0.13 meV per atom in nine of ten, but about one magnetic run in fifty ended in another state."}, "notes": ["A learned potential took the relaxation's first steps, and DFT finished it. No distortion of lower symmetry was looked for, except any that an order of spins or orbitals brings, so the crystal may be unstable against one.", "The hull is built from a list of measured and predicted phases of these elements, in the same method. Most of those were relaxed by a learned potential and then loosely by DFT, which in a few left the potential's cell as it was.", "In our tests the cohesive energies of 22 transition metals missed by 0.4 eV per atom on average, and a compound carries its elements' errors in proportion.", "A label such as O1 counts that element's sites, in the structure's order.", "The formation energy is relative to bcc Cs, bcc Li, ω-Ti (lower in r²SCAN than its usual form) and O₂ molecules.", "Our list of phases has no other structure of this formula, so none was compared.", "In a wide-gap oxide of Ti, V, Nb, Ta, Mo or W, the gap in r²SCAN is typically 0 to 15% below the measured edge of absorption, by our tests."], "values": {"formation_energy_eV_per_atom": -2.713, "energy_above_hull_meV_per_atom": 31, "cohesive_energy_eV_per_atom": 5.29, "band_gap_eV": 3.84, "gap_is_direct": false, "least_direct_gap_eV": 3.93, "density_g_per_cm3": 3.85, "volume_Å3_per_atom": 16.93, "magnetic_order": "none", "dimensions_of_bonding": 3, "is_polar": false, "nearest_neighbours_Å": {"Ti–O": 1.74, "Li–O": 2.01, "Cs–O": 2.93}, "neighbours": {"Cs": "4 O (2 at 2.93 and 2 at 2.95 Å) [CsO₄, with angles of 98, 136 and 137°; 8 more O at 3.89 to 3.93 Å]", "Li": "4 O at 2.01 Å [LiO₄ square, angles 85 to 94°]", "Ti": "5 O (1 at 1.74 and 4 at 1.96 Å) [TiO₅ square pyramid]", "O1": "1 Ti at 1.74 Å and 4 Cs (2 at 2.93 and 2 at 2.95 Å)", "O2": "2 Ti at 1.96 Å and 2 Li at 2.01 Å"}, "shortest_distances_of_other_pairs_Å": {"Li–Li": 2.75, "Li–Ti": 2.86, "Ti–Ti": 2.95, "Cs–Li": 3.58, "Cs–Cs": 3.87, "Cs–Ti": 3.93}, "lowest_mixture_of_other_formulas": [{"formula": "Cs2TiO3", "space_group": "Cmce", "share_of_atoms": 0.5, "formation_energy_eV_per_atom": -2.618, "structure_is_by_analogy": true}, {"formula": "Li2TiO3", "space_group": "C2/c", "share_of_atoms": 0.5, "formation_energy_eV_per_atom": -2.871, "structure_is_from": "the Materials Project"}], "energy_above_that_mixture_meV_per_atom": 31}, "structure": {"cell": {"a": 5.501, "b": 13.589, "c": 5.434}, "sites": [["Cs", "4c", 0, 0.2508, 0.25], ["Li", "4c", 0, 0.5146, 0.25], ["Ti", "4c", 0, 0.958, 0.25], ["O", "4c", 0, 0.8303, 0.25], ["O", "8e", 0.2344, 0, 0]], "relaxed_in": "r²SCAN", "before_relaxation": {"source": "a calculated one from the Alexandria database", "space_group": "Cmcm", "cell": {"a": 5.562, "b": 13.889, "c": 5.474}, "sites": [["Cs", "4c", 0, 0.2496, 0.25], ["Li", "4c", 0, 0.5138, 0.25], ["Ti", "4c", 0, 0.9578, 0.25], ["O", "4c", 0, 0.8312, 0.25], ["O", "8e", 0.2335, 0, 0]]}}, "notes_on_the_results": {"notes": ["Through its 4 O, Li shares edges with 2 Li and 2 Ti, and corners with 4 Ti. Through its 5 O, Ti shares edges with 2 Li and 2 Ti, and corners with 4 Li. That count leaves out Cs.", "No moments survive from a start with parallel spins.", "The band gap is indirect, from a point near k = (0.28, 1, 0) to Γ. The least direct gap lies at a point near k = (0.07, 1, 0). Here k is in the reciprocal axes of the conventional cell."]}, "run_times": {"relaxation_and_ground_state": ["The learned potential PET-MAD, first guess at the structure, which DFT may not use (12 atoms): 11 s on 4 vCPUs (AMD EPYC).", "r²SCAN single point, 2 runs (12 atoms): 12 s (200 k-points) and 15 s (48 k-points, spin-polarised) on 4 vCPUs (Intel Xeon).", "r²SCAN relaxation (12 atoms, 48 k-points, 6 steps): 16 s on 4 vCPUs (Intel Xeon).", "r²SCAN single point with band energies, 3 runs (12 atoms, 48 k-points): from 10 s (bands at 11 k-points) to 16 s (bands at 59 k-points) on 4 vCPUs (Intel Xeon), summing to 38 s.", "Together these used 6.1 vCPU-minutes."]}}